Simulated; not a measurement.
{"formula": "Li2PbUBr8", "space_group": "P-1", "property": "band gap", "method": {"name": "HSE06, without phonons or spin–orbit coupling", "program": "dft", "known_error": "We have no test on such magnets, and in our tests on four magnetic dioxides of actinides HSE06 missed the measured gap by 0.3 eV on average."}, "notes": ["The least direct gap is taken within one spin.", "Spin–orbit coupling, which is left out, may narrow this gap.", "In our tests on 186 insulators with lead, it took 0.3 eV off the gap in the median, and up to 1.4.", "Coordinates of k are in the reciprocal axes of the conventional cell.", "The remaining notes are on the crystal's structure and ground state.", "The ground state's moments on uranium are the spins alone, without the orbital moments that spin–orbit coupling brings. The real moments on uranium, and their order, may be quite different, or they may vanish.", "r²SCAN+U can choose the wrong magnetic order, or give one to a crystal that really has none."], "caution": "The crystal's structure or ground state is in some doubt; see the notes after the results.", "values": {"band_gap_eV": 2.74, "gap_type": "indirect", "valence_top_at": "zone-boundary point k = (0, 0, 0.5)", "conduction_bottom_at": "Γ", "least_direct_gap_eV": 2.78, "least_direct_gap_at": "zone-boundary point k = (0, 0, 0.5)", "band_gap_with_spin_orbit_eV": null, "sizes_of_the_largest_moments_within_atomic_spheres_μB": {"U": 1.93}}, "structure": {"cell": {"a": 6.908, "b": 7.071, "c": 8.829, "alpha": 72.39, "beta": 90.02, "gamma": 78.34}, "sites": [["Li", "2i", 0.4553, 0.354, 0.1717], ["Pb", "1a", 0, 0, 0], ["U", "1b", 0, 0, 0.5], ["Br", "2i", 0.1059, 0.255, 0.2047], ["Br", "2i", 0.1199, 0.2301, 0.6734], ["Br", "2i", 0.3719, 0.7528, 0.5498], ["Br", "2i", 0.4053, 0.7342, 0.0651]], "relaxed_in": "r²SCAN+U (U = 1 eV on uranium)", "starting_structure": "a calculated one from the Alexandria database"}, "ground_state": {"method": "r²SCAN+U", "program": "dft", "energy_above_hull_meV_per_atom": 27, "band_gap_eV": 1.59, "band_gap_with_spin_orbit_eV": 1.54, "magnetic_order": "ferromagnetic", "kind_of_order_is_decided_in_this_method": false}, "notes_on_the_results": {"notes": ["Both edges belong to the majority spin.", "HSE06 with spin–orbit coupling isn't set up here for magnets. The change that the coupling makes in r²SCAN+U would leave a gap of 2.69 eV, but what it does to this partly filled shell there needn't hold in HSE06.", "The remaining notes are on the crystal's structure and ground state.", "The magnetic order is undecided, since the lowest states are too close to rank with confidence.", "The gap depends on the order: in r²SCAN+U and on the same k-points, another state, with opposed spins and no net moment, has a gap that is 0.08 eV wider."]}, "run_times": {"this_property": ["HSE06 single point with band energies, 2 runs (12 atoms, 18 k-points, bands at 6 k-points, spin-polarised): 14 to 26 min each on 16 vCPUs (Intel Xeon).", "PBEsol+U single point, 2 runs (12 atoms, 8 k-points, spin-polarised): 13 s to 1.7 min each on 4 vCPUs (Intel Xeon).", "PBEsol+U search for the lowest filling of the orbitals (12 atoms, 8 k-points, spin-polarised, light settings): 2.1 min on 4 vCPUs (Intel Xeon).", "Together these used 11 vCPU-hours."]}}